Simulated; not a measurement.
{"formula": "C12H14I6N2", "space_group": "P-1", "property": "orbital make-up of the electronic states", "method": {"name": "r²SCAN+rVV10, with Löwdin's projections of the states", "program": "our DFT code", "known_error": "In our tests on 61 crystals, our DFT code and VASP agreed within 0.05 eV on a centre and 1 point on a share nine times in ten, but another choice of orbitals often changes a share by 10 to 60% of itself, and typically moves a centre by 0.1 eV, or by 0.3 for an early metal's d and 0.7 for a metal's p."}, "notes": ["Our DFT code projects the states on free atoms' orbitals, made orthogonal by Löwdin's method, and our own script averages over energy, so counts and shares are approximate.", "A shell's centre is the mean energy of the middle 80% of its filled states, over all its element's atoms, and its marks are the means around their 10% and 90% points. Its count includes its share of the bonds, so a formally empty shell has one too.", "What a shell has below the lowest energy that is counted, as in the 2s bands of N, O and F, is left out, so its count can be short.", "Energies are from the valence-band top, and states are counted down to −12 eV. A shell may have gaps between its marks, so its centre is a mean and needn't be a level. Weight in a distant band can pull a mark far out, and the centre too.", "The shares of the highest filled and the lowest empty state are means over any states that are degenerate with them. Those within 0.3 eV can differ, since a flatter band nearby can outweigh that state.", "The rest of the states lies in shells that aren't named, such as most elements' outer s, or in no orbital, as between the atoms.", "These states are calculated without spin–orbit coupling, which would split I 5p.", "The remaining notes are on the crystal's structure and ground state.", "With spin–orbit coupling a gap in r²SCAN+rVV10 is usually too narrow, so it needn't be nearer the real one than the gap without."], "caution": "The crystal's structure or ground state is in some doubt; see the notes after the results.", "structure": {"cell": {"a": 7.592, "b": 7.626, "c": 9.363, "alpha": 94.34, "beta": 85.97, "gamma": 107.68}, "sites": [["C", "2i", 0.0199, 0.0408, 0.4297], ["C", "2i", 0.0774, 0.9117, 0.7995], ["C", "2i", 0.1162, 0.9956, 0.6713], ["C", "2i", 0.13, 0.2995, 0.0352], ["C", "2i", 0.1949, 0.1581, 0.3919], ["C", "2i", 0.2281, 0.2356, 0.2609], ["H", "2i", 0.0145, 0.2421, 0.9661], ["H", "2i", 0.1806, 0.9306, 0.878], ["H", "2i", 0.1455, 0.4449, 0.0626], ["H", "2i", 0.2553, 0.0852, 0.6518], ["H", "2i", 0.3092, 0.1924, 0.4619], ["H", "2i", 0.2582, 0.2858, -0.0177], ["H", "2i", 0.3623, 0.326, 0.2274], ["N", "2i", 0.0929, 0.2014, 0.1681], ["I", "2i", 0.2408, 0.5338, 0.709], ["I", "2i", 0.3139, 0.6948, 0.4276], ["I", "2i", 0.3958, 0.838, 0.1395]], "relaxed_in": "r²SCAN+rVV10", "starting_structure": "a measured one from the Crystallography Open Database"}, "values": {"filled_shells": {"C 2p": {"electrons_per_atom": 2.6, "centre_eV": -5.95, "lower_mark_eV": -9.2, "upper_mark_eV": -2.6}, "H 1s": {"electrons_per_atom": 0.6, "centre_eV": -6.49, "lower_mark_eV": -9.2, "upper_mark_eV": -4.6}, "N 2p": {"electrons_per_atom": 2.5, "centre_eV": -6.7, "lower_mark_eV": -8.9, "upper_mark_eV": -3.1}, "I 5p": {"electrons_per_atom": 5.2, "centre_eV": -1.42, "lower_mark_eV": -3.6, "upper_mark_eV": -0.3}}, "shares_within_0.3_eV_of_the_valence_band_top_percent": {"I 5p": 97, "C 2p": 2, "the rest": 1}, "shares_within_0.3_eV_of_the_conduction_band_bottom_percent": {"C 2p": 68, "N 2p": 22, "I 5p": 5, "H 1s": 2, "the rest": 3}, "shares_of_the_highest_filled_state_percent": {"I 5p": 97, "C 2p": 1, "the rest": 1}, "shares_of_the_lowest_empty_state_percent": {"C 2p": 69, "N 2p": 22, "I 5p": 5, "H 1s": 2, "the rest": 3}}, "ground_state": {"method": "r²SCAN+rVV10", "program": "our DFT code", "energy_above_hull_meV_per_atom": 155, "magnetic_order": "none"}, "notes_on_the_results": {"notes": ["The remaining notes are on the crystal's structure and ground state.", "The crystal's relaxation moved far from the starting structure.", "Its volume ends 5% smaller than in the measured structure from which it began. The calculation leaves out thermal and zero-point expansion.", "In our tests on crystals of molecules, so narrow a gap in r²SCAN+rVV10 was typically 25 to 40% narrower than HSE06's, which may itself be too narrow."]}, "run_times": {"this_property": ["Our DFT code, r²SCAN+rVV10 single point with density of states (34 atoms, 48 k-points, 384-point k-mesh for the density of states): 87 s on 16 vCPUs (AMD EPYC)."]}}